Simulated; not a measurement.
{"formula": "Au4Zn3Ga", "space_group": "I4/mmm", "property": "electric field gradients and quadrupole couplings", "method": {"name": "r²SCAN", "program": "dft", "known_error": "These runs use's own PAW data, which differ from the ground state's."}, "notes": ["The gradients are for atoms at rest. Vzz is the tensor's principal value of largest size. A coupling is the size of eQVzz/h, for the isotope's tabulated quadrupole moment Q (Stone, IAEA, INDC(NDS)-0833, 2021). A site's number counts its element's sites in the structure's order.", "Spin–orbit coupling is left out, which can move the gradients at and beside Au. In our tests it moved some heavy elements' by next to nothing, and Bi's in Bi₂Se₃ by over half."], "caution": "Some of these results are doubtful; see the notes after them.", "values": {"sites": {"Au": {"Vzz_1e21_V_per_m2": 2.84, "asymmetry": 0.54, "Vzz_axis": "along c", "isotope": "197Au", "quadrupole_coupling_size_MHz": 37.5, "highest_NQR_line_MHz": 19.7}, "Zn1": {"Vzz_1e21_V_per_m2": -1.03, "asymmetry": 0.0, "isotope": "67Zn", "quadrupole_coupling_size_MHz": 3.04, "highest_NQR_line_MHz": 0.911}, "Zn2": {"Vzz_1e21_V_per_m2": 0.52, "asymmetry": 0.0, "isotope": "67Zn", "quadrupole_coupling_size_MHz": 1.55, "highest_NQR_line_MHz": 0.465}, "Ga": {"Vzz_1e21_V_per_m2": 0.55, "asymmetry": 0.0, "isotope": "69Ga", "quadrupole_coupling_size_MHz": 2.28, "highest_NQR_line_MHz": 1.14}}}, "structure": {"cell": {"a": 4.419, "c": 13.009}, "sites": [["Au", "8g", 0, 0.5, 0.1262], ["Zn", "2a", 0, 0, 0], ["Zn", "4e", 0, 0, 0.2484], ["Ga", "2b", 0, 0, 0.5]], "relaxed_in": "r²SCAN", "starting_structure": "a calculated one from the Alexandria database"}, "ground_state": {"method": "r²SCAN", "program": "dft", "energy_above_hull_meV_per_atom": 62, "magnetic_order": "none"}, "notes_on_the_results": {"notes": ["At Au, a coarser mesh of k-points changes the gradient by 22%.", "By Löwdin's projections in the DFT code, Au's d orbitals hold 9.74 electrons, and dxy + dx²−y² − (dxz + dyz)/2 − dz² is 0.00, with z along the axis of Vzz. These counts move charge from anions to cations, so they compare only between sites with like neighbours, and to about 0.03 electron. A positive imbalance makes Vzz more positive, but uneven p orbitals, which aren't counted, often outweigh it.", "The gradient at Au is less sure than the known error says. Those of linear gold(I) were 11 to 38% too small, and those of square-planar gold(III) up to 1.9 mm/s off, most of all where the measured one is near zero.", "At Zn1, Zn2 and Ga, a coarser mesh of k-points may change the gradient by up to a quarter, or by 0.04 × 10²¹ V/m² where it is small."]}, "run_times": {"this_property": ["r²SCAN single point with electric field gradients (8 atoms, 3,200 k-points): 38 s on 4 vCPUs (Intel Xeon).", "r²SCAN single point with electric field gradients on a coarser k-mesh as a check (8 atoms, 1,600 k-points): 47 s on 4 vCPUs (Intel Xeon).", "r²SCAN single point (8 atoms, 800 k-points): 22 s on 4 vCPUs (AMD EPYC).", "Together these used 7.1 vCPU-minutes."]}}